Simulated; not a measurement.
{"formula": "Cu3B7O13I", "space_group": "F-43c", "property": "magnetic ground state among collinear orders", "method": {"name": "r²SCAN+U (U = 3 eV on Cu)", "program": "dft", "known_error": "It can choose the wrong order, or give one to a crystal that really has none, and on three antiferromagnets of divalent Cu in our tests, r²SCAN with a U made the strongest coupling 1.3 to 1.9 times the measured one. Its competing phases and elements may have used any of our builds. Put on one zero, their energies agreed within 0.13 meV per atom in nine of ten, but about one magnetic run in fifty ended in another state."}, "notes": ["The moments are spins alone, and a site's is that within a sphere whose radius is about 0.4 of its atom's shortest bond.", "A label such as O2 counts that element's sites, in the structure's order.", "The values with spin–orbit coupling rest on a further run, with no atom moved and the spins started along c. All the others leave it out.", "In our tests on ten oxides and oxychlorides of divalent Cu, the gap in r²SCAN with a U missed measured ones by 0.4 eV on average, and was from 1.0 too narrow to 0.4 too wide.", "With spin–orbit coupling a gap in r²SCAN+U is usually too narrow, so it needn't be nearer the real one than the gap without."], "caution": "Some of these results are doubtful; see the notes after them.", "structure": {"cell": {"a": 12.014}, "sites": [["Cu", "24c", 0, 0.25, 0.25], ["B", "24d", 0.25, 0, 0], ["B", "32e", 0.0807, 0.0807, 0.0807], ["O", "8a", 0, 0, 0], ["O", "96h", 0.0176, 0.0984, 0.1801], ["I", "8b", 0.25, 0.25, 0.25]], "relaxed_in": "r²SCAN+U (U = 3 eV on Cu)", "starting_structure": "a measured one from the Crystallography Open Database"}, "values": {"magnetic_order": "antiferromagnetic", "kind_of_order_is_decided_in_this_method": true, "net_moment_μB_per_formula_unit": 0.0, "site_moments_μB": {"Cu": [0.77, -0.77], "O2": [0.04, -0.04]}, "with_spin_orbit": {"sizes_of_spin_moments_μB": {"Cu": 0.76}}, "without_it_on_the_same_k_points": {"sizes_of_spin_moments_μB": {"Cu": 0.77}}, "list_of_orders": [{"order": "the ground state's order (spins opposed in half of the Cu–Cu pairs at 4.25 Å, all of the other Cu–Cu pairs at 6.01 Å and all of the bridged Cu–Cu pairs at 6.01 Å)", "energy_meV_per_magnetic_atom": -5.1}, {"order": "spins opposed in 2/3 of the Cu–Cu pairs at 4.25 Å, 2/3 of the other Cu–Cu pairs at 6.01 Å and none of the bridged Cu–Cu pairs at 6.01 Å", "energy_meV_per_magnetic_atom": -3.4}, {"order": "spins opposed in half of the Cu–Cu pairs at 4.25 Å, 2/3 of the other Cu–Cu pairs at 6.01 Å and 2/3 of the bridged Cu–Cu pairs at 6.01 Å", "energy_meV_per_magnetic_atom": -3.3}, {"order": "parallel spins", "energy_meV_per_magnetic_atom": 0}]}, "ground_state": {"method": "r²SCAN+U", "program": "dft", "energy_above_hull_meV_per_atom": 12}, "notes_on_the_results": {"notes": ["By their coarse meshes of k-points, the list's energies can be several meV off.", "Spins are opposed in half of the Cu–Cu pairs at 4.25 Å and in all at 6.01 Å. The spins form alternating (111) layers, 3.5 Å apart. The pairs that I bridges at over 140° are Cu–I–Cu at 6.01 Å (180°), all opposed.", "This is the lowest state found from 11 collinear starts. The list's distances and energies, per Cu, are from rougher runs with fewer k-points, on the structure relaxed from parallel spins. With the full k-points, and relaxed only where that promised a gain, this state lies 5.1 meV per Cu below parallel spins. Relaxing this order promised next to no gain, so its structure is the one to which the parallel start relaxed. In rougher runs, whose k-points may differ, another magnetic order lies only 1.8 meV per Cu above the one that is given, and has a gap in r²SCAN+U that is about 0.4 eV narrower. The list leaves out further states, from −2.5 up.", "The electrons with a U may settle in several states, and this is the lowest that a search found in this cell.", "The ground state's band edges weren't searched for again with spin–orbit coupling, so its gap with that may be too wide."]}}